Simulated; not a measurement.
{"series": "Core levels of the products of the adsorption of PCl3 on Si(100)", "what_changes": "how the surface is ended", "about": "These values are gathered from the members' own records, and the series may have further members that aren't given here. A pair of members is compared in the methods that have both. The methods disagree on it if two put it in opposite orders, each by more than any stated margin, and it's otherwise too close to tell if one is within that margin. Signs are counted likewise. A percentage is null where the mean size is within the margin. Agreement between methods doesn't show that they're right.", "quantities": [{"quantity": "P 2p3/2 binding energy from the clean face's vacuum level, in eV", "methods_and_checks": ["Plane-wave PAW DFT in VASP 6.6.1, as the difference of total energies with and without a core hole, corrected on a surface for the hole's periodic images. Each functional takes the same structure, which r²SCAN+rVV10 in our DFT code relaxed, mostly from a learned potential's proposal. Each element's binding energies are tied to one measured line, so the functionals' agreement on their size shows little, and it's their changes between members that test them. The runs have a frozen core, and on our test molecules r²SCAN's 2p shifts of Al, Si, P and S were on average 6 to 7% larger than all-electron PySCF's, by up to 0.6 eV, and some metals' were off by as large a share or more. A small shift whose initial- and final-state parts nearly cancel can be off by a larger one. A member with unlike atoms of an element gives the sort that its note names. Unless the quantity names an element, that atom can be of another element from one member to the next, as the one that binds comes first. Outside metals each face has its own zero, its vacuum level, so a change of binding energy between faces includes that of their potentials, and spectra wouldn't show it as it stands. Members can differ in their site and coverage, and their own records have the known errors."], "members": [{"member": "bare Si(100), with buckled dimers (p(2×2))", "note": "2p3/2 of P, bonded to 2 Si of the surface; its sort is unchecked against measurements", "r²SCAN": 133.04, "HSE06": 133.05, "PBEsol": 133.19}, {"member": "Si(100)-(2×1), with one H on each dimer atom", "note": "2p3/2 of P in Cl2P, bonded to 2 Cl, and to Si of the surface; its own record has a doubt; its sort is unchecked against measurements. Its energy was slow to settle, probably as electrons drifted into a level that the hole pulls down, so every functional's value may include some or all of that transfer.", "r²SCAN": 136.21, "HSE06": 136.31, "PBEsol": 136.13}, {"member": "Si(100)-(2×1), with one OH and one H on each dimer, and every OH on the same side of the row", "note": "2p3/2 of P in Cl2P, bonded to 2 Cl, and to Si of the surface; its own record has a doubt; its sort is unchecked against measurements. Its energy was slow to settle, probably as electrons drifted into a level that the hole pulls down, so every functional's value may include some or all of that transfer.", "r²SCAN": 136.02, "HSE06": 136.17, "PBEsol": 135.96}], "agreement": {"margin": 0.1, "all methods": {"on_each_member's_sign": {"agree": 3, "disagree": 0}, "on_each_pair's_order": {"agree": 3, "disagree": 0}}, "HSE06 against r²SCAN": {"on_each_member's_sign": {"agree": 3, "disagree": 0}, "on_each_pair's_order": {"agree": 3, "disagree": 0}, "mean_difference": 0.0867, "mean_absolute_difference_as_percent_of_the_mean_size": 0.1, "mean_absolute_difference_in_changes_between_members_as_percent_of_their_mean_size": 4.4}, "PBEsol against r²SCAN": {"on_each_member's_sign": {"agree": 3, "disagree": 0}, "on_each_pair's_order": {"agree": 3, "disagree": 0}, "mean_difference": 0.00333, "mean_absolute_difference_as_percent_of_the_mean_size": 0.1, "mean_absolute_difference_in_changes_between_members_as_percent_of_their_mean_size": 7.3}}}, {"quantity": "shift from free PCl3's P bonded to 3 Cl, in eV", "methods_and_checks": ["Plane-wave PAW DFT in VASP 6.6.1, as the difference of total energies with and without a core hole, corrected on a surface for the hole's periodic images. Each functional takes the same structure, which r²SCAN+rVV10 in our DFT code relaxed, mostly from a learned potential's proposal. Each element's binding energies are tied to one measured line, so the functionals' agreement on their size shows little, and it's their changes between members that test them. The runs have a frozen core, and on our test molecules r²SCAN's 2p shifts of Al, Si, P and S were on average 6 to 7% larger than all-electron PySCF's, by up to 0.6 eV, and some metals' were off by as large a share or more. A small shift whose initial- and final-state parts nearly cancel can be off by a larger one. A member with unlike atoms of an element gives the sort that its note names. Unless the quantity names an element, that atom can be of another element from one member to the next, as the one that binds comes first. Outside metals each face has its own zero, its vacuum level, so a change of binding energy between faces includes that of their potentials, and spectra wouldn't show it as it stands. Members can differ in their site and coverage, and their own records have the known errors."], "members": [{"member": "bare Si(100), with buckled dimers (p(2×2))", "note": "2p3/2 of P, bonded to 2 Si of the surface; counted from free PCl3's P bonded to 3 Cl; its sort is unchecked against measurements", "r²SCAN": -6.82, "HSE06": -6.94, "PBEsol": -6.54}, {"member": "Si(100)-(2×1), with one H on each dimer atom", "note": "2p3/2 of P in Cl2P, bonded to 2 Cl, and to Si of the surface; counted from free PCl3's P bonded to 3 Cl; its own record has a doubt; its sort is unchecked against measurements. Its energy was slow to settle, probably as electrons drifted into a level that the hole pulls down, so every functional's value may include some or all of that transfer.", "r²SCAN": -3.65, "HSE06": -3.68, "PBEsol": -3.6}, {"member": "Si(100)-(2×1), with one OH and one H on each dimer, and every OH on the same side of the row", "note": "2p3/2 of P in Cl2P, bonded to 2 Cl, and to Si of the surface; counted from free PCl3's P bonded to 3 Cl; its own record has a doubt; its sort is unchecked against measurements. Its energy was slow to settle, probably as electrons drifted into a level that the hole pulls down, so every functional's value may include some or all of that transfer.", "r²SCAN": -3.83, "HSE06": -3.82, "PBEsol": -3.77}], "agreement": {"margin": 0.1, "all methods": {"on_each_member's_sign": {"agree": 3, "disagree": 0}, "on_each_pair's_order": {"agree": 3, "disagree": 0}}, "HSE06 against r²SCAN": {"on_each_member's_sign": {"agree": 3, "disagree": 0}, "on_each_pair's_order": {"agree": 3, "disagree": 0}, "mean_difference": -0.0467, "mean_absolute_difference_as_percent_of_the_mean_size": 1.1, "mean_absolute_difference_in_changes_between_members_as_percent_of_their_mean_size": 4.1}, "PBEsol against r²SCAN": {"on_each_member's_sign": {"agree": 3, "disagree": 0}, "on_each_pair's_order": {"agree": 3, "disagree": 0}, "mean_difference": 0.13, "mean_absolute_difference_as_percent_of_the_mean_size": 2.7, "mean_absolute_difference_in_changes_between_members_as_percent_of_their_mean_size": 7.3}}}, {"quantity": "Cl 2p3/2 binding energy from the clean face's vacuum level, in eV", "methods_and_checks": ["Plane-wave PAW DFT in VASP 6.6.1, as the difference of total energies with and without a core hole, corrected on a surface for the hole's periodic images. Each functional takes the same structure, which r²SCAN+rVV10 in our DFT code relaxed, mostly from a learned potential's proposal. Each element's binding energies are tied to one measured line, so the functionals' agreement on their size shows little, and it's their changes between members that test them. The runs have a frozen core, and on our test molecules r²SCAN's 2p shifts of Al, Si, P and S were on average 6 to 7% larger than all-electron PySCF's, by up to 0.6 eV, and some metals' were off by as large a share or more. A small shift whose initial- and final-state parts nearly cancel can be off by a larger one. A member with unlike atoms of an element gives the sort that its note names. Unless the quantity names an element, that atom can be of another element from one member to the next, as the one that binds comes first. Outside metals each face has its own zero, its vacuum level, so a change of binding energy between faces includes that of their potentials, and spectra wouldn't show it as it stands. Members can differ in their site and coverage, and their own records have the known errors."], "members": [{"member": "bare Si(100), with buckled dimers (p(2×2))", "note": "2p3/2 of Cl, bonded to Si of the surface; its sort is unchecked against measurements", "r²SCAN": 204.03, "HSE06": 203.97, "PBEsol": 203.96}, {"member": "Si(100)-(2×1), with one H on each dimer atom", "note": "2p3/2 of Cl, bonded to Si of the surface; its sort is unchecked against measurements", "r²SCAN": 203.95, "HSE06": 203.91, "PBEsol": 203.9}, {"member": "Si(100)-(2×1), with one OH and one H on each dimer, and every OH on the same side of the row", "note": "2p3/2 of Cl, bonded to Si of the surface; its sort is unchecked against measurements", "r²SCAN": 203.9, "HSE06": 203.89, "PBEsol": 203.83}], "agreement": {"margin": 0.1, "all methods": {"on_each_member's_sign": {"agree": 3, "disagree": 0}, "on_each_pair's_order": {"agree": 0, "disagree": 0, "too_close_to_tell": 3}}, "HSE06 against r²SCAN": {"on_each_member's_sign": {"agree": 3, "disagree": 0}, "on_each_pair's_order": {"agree": 0, "disagree": 0, "too_close_to_tell": 3}, "mean_difference": -0.0367, "mean_absolute_difference_as_percent_of_the_mean_size": 0.0, "mean_absolute_difference_in_changes_between_members_as_percent_of_their_mean_size": null}, "PBEsol against r²SCAN": {"on_each_member's_sign": {"agree": 3, "disagree": 0}, "on_each_pair's_order": {"agree": 1, "disagree": 0, "too_close_to_tell": 2}, "mean_difference": -0.0633, "mean_absolute_difference_as_percent_of_the_mean_size": 0.0, "mean_absolute_difference_in_changes_between_members_as_percent_of_their_mean_size": null}}}, {"quantity": "shift from free PCl3's Cl bonded to P, in eV", "methods_and_checks": ["Plane-wave PAW DFT in VASP 6.6.1, as the difference of total energies with and without a core hole, corrected on a surface for the hole's periodic images. Each functional takes the same structure, which r²SCAN+rVV10 in our DFT code relaxed, mostly from a learned potential's proposal. Each element's binding energies are tied to one measured line, so the functionals' agreement on their size shows little, and it's their changes between members that test them. The runs have a frozen core, and on our test molecules r²SCAN's 2p shifts of Al, Si, P and S were on average 6 to 7% larger than all-electron PySCF's, by up to 0.6 eV, and some metals' were off by as large a share or more. A small shift whose initial- and final-state parts nearly cancel can be off by a larger one. A member with unlike atoms of an element gives the sort that its note names. Unless the quantity names an element, that atom can be of another element from one member to the next, as the one that binds comes first. Outside metals each face has its own zero, its vacuum level, so a change of binding energy between faces includes that of their potentials, and spectra wouldn't show it as it stands. Members can differ in their site and coverage, and their own records have the known errors."], "members": [{"member": "bare Si(100), with buckled dimers (p(2×2))", "note": "2p3/2 of Cl, bonded to Si of the surface; counted from free PCl3's Cl bonded to P; its sort is unchecked against measurements", "r²SCAN": -2.36, "HSE06": -2.43, "PBEsol": -2.42}, {"member": "Si(100)-(2×1), with one H on each dimer atom", "note": "2p3/2 of Cl, bonded to Si of the surface; counted from free PCl3's Cl bonded to P; its sort is unchecked against measurements", "r²SCAN": -2.44, "HSE06": -2.49, "PBEsol": -2.48}, {"member": "Si(100)-(2×1), with one OH and one H on each dimer, and every OH on the same side of the row", "note": "2p3/2 of Cl, bonded to Si of the surface; counted from free PCl3's Cl bonded to P; its sort is unchecked against measurements", "r²SCAN": -2.5, "HSE06": -2.51, "PBEsol": -2.55}], "agreement": {"margin": 0.1, "all methods": {"on_each_member's_sign": {"agree": 3, "disagree": 0}, "on_each_pair's_order": {"agree": 0, "disagree": 0, "too_close_to_tell": 3}}, "HSE06 against r²SCAN": {"on_each_member's_sign": {"agree": 3, "disagree": 0}, "on_each_pair's_order": {"agree": 0, "disagree": 0, "too_close_to_tell": 3}, "mean_difference": -0.0433, "mean_absolute_difference_as_percent_of_the_mean_size": 1.8, "mean_absolute_difference_in_changes_between_members_as_percent_of_their_mean_size": null}, "PBEsol against r²SCAN": {"on_each_member's_sign": {"agree": 3, "disagree": 0}, "on_each_pair's_order": {"agree": 1, "disagree": 0, "too_close_to_tell": 2}, "mean_difference": -0.05, "mean_absolute_difference_as_percent_of_the_mean_size": 2.1, "mean_absolute_difference_in_changes_between_members_as_percent_of_their_mean_size": null}}}, {"quantity": "shift from the substrate's own line, of a surface atom that the species has changed, in eV", "methods_and_checks": ["Plane-wave PAW DFT in VASP 6.6.1, as the difference of total energies with and without a core hole, corrected on a surface for the hole's periodic images. Each functional takes the same structure, which r²SCAN+rVV10 in our DFT code relaxed, mostly from a learned potential's proposal. Each element's binding energies are tied to one measured line, so the functionals' agreement on their size shows little, and it's their changes between members that test them. The runs have a frozen core, and on our test molecules r²SCAN's 2p shifts of Al, Si, P and S were on average 6 to 7% larger than all-electron PySCF's, by up to 0.6 eV, and some metals' were off by as large a share or more. A small shift whose initial- and final-state parts nearly cancel can be off by a larger one. A member with unlike atoms of an element gives the sort that its note names. Unless the quantity names an element, that atom can be of another element from one member to the next, as the one that binds comes first. Outside metals each face has its own zero, its vacuum level, so a change of binding energy between faces includes that of their potentials, and spectra wouldn't show it as it stands. Members can differ in their site and coverage, and their own records have the known errors."], "members": [{"member": "bare Si(100), with buckled dimers (p(2×2))", "note": "2p3/2 of surface Si bonded to 3 Si, and to Cl of the species; its sort is unchecked against measurements", "r²SCAN": 0.84, "HSE06": 0.86, "PBEsol": 0.77}, {"member": "Si(100)-(2×1), with one H on each dimer atom", "note": "2p3/2 of surface Si bonded to H and 2 Si, and to Cl of the species; its sort is unchecked against measurements", "r²SCAN": 1.2, "HSE06": 1.19, "PBEsol": 1.04}, {"member": "Si(100)-(2×1), with one OH and one H on each dimer, and every OH on the same side of the row", "note": "2p3/2 of surface Si bonded to O and 2 Si, and to Cl of the species; its sort is unchecked against measurements", "r²SCAN": 1.86, "HSE06": 1.85, "PBEsol": 1.65}], "agreement": {"margin": 0.1, "all methods": {"on_each_member's_sign": {"agree": 3, "disagree": 0}, "on_each_pair's_order": {"agree": 3, "disagree": 0}}, "HSE06 against r²SCAN": {"on_each_member's_sign": {"agree": 3, "disagree": 0}, "on_each_pair's_order": {"agree": 3, "disagree": 0}, "mean_difference": 0.0, "mean_absolute_difference_as_percent_of_the_mean_size": 1.0, "mean_absolute_difference_in_changes_between_members_as_percent_of_their_mean_size": 2.9}, "PBEsol against r²SCAN": {"on_each_member's_sign": {"agree": 3, "disagree": 0}, "on_each_pair's_order": {"agree": 3, "disagree": 0}, "mean_difference": -0.147, "mean_absolute_difference_as_percent_of_the_mean_size": 11.3, "mean_absolute_difference_in_changes_between_members_as_percent_of_their_mean_size": 13.7}}}]}